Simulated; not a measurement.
{"formula": "WOCl3", "space_group": "P4_2/mnm", "property": "refractive index and optical absorption", "method": {"name": "r²SCAN+U+rVV10 by independent particles, moved to HSE06's gap, without excitons, local fields, phonons or spin–orbit coupling", "program": "dft", "known_error": "We have no test on magnets, and in our tests on 54 other crystals with direct gaps over 1.2 eV, it missed the refractive index measured below the gap by 3% on average."}, "notes": ["Those differ slightly, which adds to the error of any difference between the runs, and can by itself fail a check.", "In a magnet one shift for all transitions is crude, and those within an ion's own shell, which colour many such crystals, are missing. Local fields would lower the index and the absorption most for light polarised perpendicular to its chains. If p, d or f levels of W form a band edge, spin–orbit coupling mixes them, which can brighten a weak or forbidden transition, though not one that parity forbids, and can shrink the spread between polarisations.", "Spin–orbit coupling, which is left out, may change the gap and this spectrum.", "The onsets share the error of HSE06's gap. In our one test on a magnet of a 4d or 5d metal HSE06's gap was about 2 eV wider than the measured one, and in 44 magnetic insulators of 3d metals it missed by 0.7 eV on average.", "The remaining notes are on the crystal's structure and ground state.", "The magnetic orders were compared without spin–orbit coupling, which is strong on W, and can change which is lowest.", "r²SCAN+U+rVV10 can choose the wrong magnetic order, or give one to a crystal that really has none.", "A U can give moments to a compound with one d electron that really has none, as it does the metal SrVO₃, and VO₂, whose ions really pair."], "caution": "Some of these results are doubtful; see the notes after them.", "structure": {"cell": {"a": 10.888, "c": 3.736}, "sites": [["W", "4f", 0.1213, 0.1213, 0], ["O", "4g", 0.391, 0.609, 0], ["Cl", "4g", 0.1086, 0.8914, 0], ["Cl", "8i", 0.1122, 0.3306, 0]], "relaxed_in": "r²SCAN+U+rVV10 (U = 3 eV on W)", "starting_structure": "a calculated one from the Materials Project"}, "values": {"refractive_index_at_long_wavelengths": 2.26, "electronic_permittivity": 5.12, "refractive_index_at_589_nm": 2.52, "refractive_index_at_589_nm_by_polarisation": {"across c": 2.48, "along c": 2.6}, "birefringence_at_long_wavelengths": 0.099, "birefringence_at_589_nm": 0.128, "abbe_number": null, "onset_of_direct_absorption_at_1_per_μm_eV": 1.57, "onset_above_band_gap_eV": 0.67, "onset_of_direct_absorption_at_10_per_μm_eV": 2.82, "direct_absorption_at_589_nm_per_μm": 0.56, "efficiency_of_an_ideal_solar_cell_0.5_μm_thick_by_direct_absorption_percent": 9.7}, "ground_state": {"method": "r²SCAN+U+rVV10", "program": "dft", "energy_above_hull_meV_per_atom": 0, "magnetic_order": "antiferromagnetic", "kind_of_order_is_decided_in_this_method": false}, "notes_on_the_results": {"notes": ["Every transition is moved down by 0.08 eV, which makes the least direct gap 0.95 eV, as in HSE06. The band gap in HSE06 is 0.90 eV, and without phonons nothing is absorbed between the two.", "The transition across r²SCAN+U+rVV10's least direct gap, at X, is forbidden or nearly so: its Kane energy 2|p|²/m is under 0.01 eV. The first transition at that point whose mean Kane energy is 1 eV or more lies 1.96 eV higher.", "Direct absorption that is under 1 per μm, but can still matter in a thick piece, begins at the least direct gap of 0.95 eV.", "Some polarisation reaches 1 per μm at 1.55 eV, but from 1.71 to 2.02 eV none does, and only at 2.30 eV do they all. By axis, it is first reached at 2.30 eV across c and 1.55 eV along c. In between, the strongest absorption falls back to 0.21 per μm, at 1.86 eV.", "Up to 8 eV, the mean ε₂, smoothed, has peaks of 0.24 at 1.6 eV, 5.6 at 4.0 eV, 3.5 at 5.5 eV and 4.3 at 6.8 eV.", "Light of 589 nm lies above the direct gap, so the index there is the real part of a complex one, which we haven't tested and which can change fast with the wavelength. The mean index rises by 0.2900 from 656 to 486 nm, for an Abbe number of 5.2, which doesn't count, since the crystal absorbs at or near those wavelengths.", "Sunlight (AM1.5G) offers 52.1 mA/cm² above the band gap of 0.90 eV, of which a film 500 nm thick on a mirror, with no reflection at its front, absorbs 17.9. With only the radiative loss of a perfect absorber with that gap, a film's efficiency would be 9.7%.", "A weaker band lies below the main absorption, and the onset at 1 per μm may be either's.", "The remaining notes are on the crystal's structure and ground state.", "The magnetic order is undecided, since the lowest states are too close to rank with confidence.", "The gap depends on the order: in r²SCAN+U+rVV10 and on the same k-points, another state, with a net moment of 1.0 μB per formula unit, has a gap that is 0.38 eV narrower.", "The gap in r²SCAN+U+rVV10 may be too narrow, but a U on Mo or W can also open a gap in a crystal that is really a metal."]}, "run_times": {"this_property": ["HSE06 single point with band energies (20 atoms, 20 k-points, bands at 4 k-points, spin-polarised): 58 s on 16 vCPUs (AMD EPYC).", "PBEsol+U single point, 2 runs (20 atoms, 6 k-points, spin-polarised): 8 to 10 s each on 4 vCPUs (AMD EPYC).", "PBEsol+U search for the lowest filling of the orbitals (20 atoms, 6 k-points, spin-polarised, light settings): 55 s on 4 vCPUs (AMD EPYC).", "HSE06 single point with band energies (20 atoms, 20 k-points, bands at 4 k-points, spin-polarised): 5.3 min on 16 vCPUs (AMD EPYC).", "r²SCAN+U+rVV10 single point with independent-particle optics, 2 runs (20 atoms, 80 k-points, spin-polarised): 36 s (1 k-point for the optics, 49 empty bands) and 13 min (103 empty bands) on 16 vCPUs (AMD EPYC).", "Together these used 5.3 vCPU-hours."]}}